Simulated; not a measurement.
{"formula": "LiGe2MoO6", "space_group": "C2/c", "property": "orbital make-up of the electronic states", "method": {"name": "r²SCAN+U (U = 2.7 eV on Mo), with Löwdin's projections of the states", "program": "our DFT code", "known_error": "In our tests on eleven compounds of Cr to Ni, VASP's U, which acts on other orbitals than our DFT code's, gave the d states 1 to 9 points more of the valence edge, in one made the lowest empty state another band's, and moved the d states' centre up by up to 0.4 eV and the anion's p down by up to 0.6 in the five where those were compared, while another choice of orbitals often changes a share by 10 to 60% of itself."}, "notes": ["Our DFT code projects the states on free atoms' orbitals, made orthogonal by Löwdin's method, and our own script averages over energy, so counts and shares are approximate.", "A shell's centre is the mean energy of the middle 80% of its filled states, over all its element's atoms, and its marks are the means around their 10% and 90% points. Its count includes its share of the bonds, so a formally empty shell has one too.", "What a shell has below the lowest energy that is counted, as in the 2s bands of N, O and F, is left out, so its count can be short.", "Energies are from the valence-band top, and states are counted down to −12 eV, or −17 for Ge 4s. A shell may have gaps between its marks, so its centre is a mean and needn't be a level. Weight in a distant band can pull a mark far out, and the centre too.", "The U lowers the filled states of the shell that it acts on and raises the empty ones, so these figures depend on its size.", "The shares of the highest filled and the lowest empty state are means over any states that are degenerate with them. Those within 0.3 eV can differ, since a flatter band nearby can outweigh that state.", "The remaining notes are on the crystal's structure and ground state.", "The gap in r²SCAN+U may be too narrow, but a U on Mo or W can also open a gap in a crystal that is really a metal.", "r²SCAN+U can choose the wrong magnetic order, or give one to a crystal that really has none."], "caution": "Some of these results are doubtful; see the notes after them.", "structure": {"cell": {"a": 9.918, "b": 9.057, "c": 5.295, "beta": 103.58}, "sites": [["Li", "4e", 0, 0.2662, 0.25], ["Ge", "8f", 0.1968, 0.4076, 0.7687], ["Mo", "4e", 0, 0.9077, 0.25], ["O", "8f", 0.1196, 0.0893, 0.1423], ["O", "8f", 0.1191, 0.2512, 0.619], ["O", "8f", 0.1427, 0.4393, 1.0604]], "relaxed_in": "r²SCAN+U (U = 2.7 eV on Mo)", "starting_structure": "a calculated one from the Alexandria database"}, "values": {"filled_shells": {"Ge 4s": {"electrons_per_atom": 0.5, "centre_eV": -8.62, "lower_mark_eV": -9.6, "upper_mark_eV": -5.8}, "Ge 4p": {"electrons_per_atom": 1.0, "centre_eV": -5.53, "lower_mark_eV": -7.1, "upper_mark_eV": -3.2}, "Mo 4d": {"electrons_per_atom": 4.1, "centre_eV": -2.53, "lower_mark_eV": -6.1, "upper_mark_eV": -0.1}, "O 2p": {"electrons_per_atom": 5.0, "centre_eV": -3.85, "lower_mark_eV": -6.9, "upper_mark_eV": -1.9}}, "shares_within_0.3_eV_of_the_valence_band_top_percent": {"Mo 4d": 58, "O 2p": 37, "Ge 4p": 2, "Ge 4s": 1, "the rest": 3}, "shares_within_0.3_eV_of_the_conduction_band_bottom_percent": {"Ge 4s": 26, "O 2p": 16, "Mo 4d": 4, "Ge 4p": 2, "the rest": 53}, "shares_of_the_highest_filled_state_percent": {"Mo 4d": 56, "O 2p": 39, "Ge 4p": 2, "the rest": 3}, "shares_of_the_lowest_empty_state_percent": {"Ge 4s": 25, "O 2p": 13, "Mo 4d": 3, "Ge 4p": 1, "the rest": 58}}, "ground_state": {"method": "r²SCAN+U", "program": "our DFT code", "energy_above_hull_meV_per_atom": 0, "magnetic_order": "antiferromagnetic"}, "notes_on_the_results": {"notes": ["The rest of the states lies in shells that aren't named, such as most elements' outer s, or in no orbital, as between the atoms. At the conduction-band bottom it is so large that the named shells are a poor description. Most metals' empty p shells aren't projected on, so their neighbours' counts and shares take in part of that weight.", "The remaining notes are on the crystal's structure and ground state.", "A U works against bonds between atoms of Mo or W, and favours moments in their place. In this crystal, atoms of Mo or W have moments, and their polyhedra share edges or faces. Not all such neighbours really bond. But if these do, their moments, their couplings and the gap may be false, and a form with shorter bonds may be more stable. An oxide may also seem much more stable than it is: of 36 with such moments, the U lowered the energy above the hull in 28, and by over 100 meV per atom in 11."]}, "run_times": {"this_property": ["Our DFT code, r²SCAN+U single point with density of states (20 atoms, 80 k-points, 891-point k-mesh for the density of states, spin-polarised): 3.8 min on 16 vCPUs (Intel Xeon)."]}}